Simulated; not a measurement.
{"formula": "LiCuNpS3", "space_group": "Cmcm", "property": "Bader charges", "method": {"name": "r²SCAN, with Bader's analysis of the density", "program": "our DFT code", "known_error": "In our tests on over 100 crystals, our DFT code's and VASP's mean charges of an element differed by 0.01 e in the median, and by about 0.3 e at most, in perchlorates, where our DFT code's match a calculation with all the electrons."}, "notes": ["Sites are numbered by element in the order of the structure's list, and are given only where an element's atoms differ by 0.05 e or more.", "A Bader charge is not an oxidation state: in a salt it's usually smaller, and in an alloy it also counts how the atoms share the space.", "Our own script averages the atoms' charges, and gives any maximum of the density on a bond between two like atoms of a non-metal or metalloid to those atoms.", "The values leave out spin–orbit coupling.", "The remaining notes are on the crystal's structure and ground state.", "A partly filled 5f shell has several states in r²SCAN, and a calculation can end in one that is up to 0.1 eV per atom above the lowest, with another gap and another ranking of the magnetic orders.", "The ground state's moments on neptunium are the spins alone, without the orbital moments that spin–orbit coupling brings. The real moments on neptunium, and their order, may be quite different, or they may vanish.", "r²SCAN puts the filled 5f levels of neptunium too high and the empty ones too low, so the real gap may be much wider than r²SCAN's.", "r²SCAN can choose the wrong magnetic order, or give one to a crystal that really has none."], "values": {"mean_charges_e": {"Li": 0.93, "Cu": 0.43, "Np": 1.98, "S": -1.11}, "charges_of_unlike_sites_e": {"S1": -1.15, "S2": -1.09}, "mean_basin_volumes_Å3": {"Li": 4.6, "Cu": 12.8, "Np": 18.7, "S": 28.4}}, "structure": {"cell": {"a": 3.872, "b": 12.123, "c": 10.338}, "sites": [["Li", "4c", 0, 0.2492, 0.25], ["Cu", "4c", 0, 0.5231, 0.25], ["Np", "4a", 0, 0, 0], ["S", "4c", 0, 0.914, 0.25], ["S", "8f", 0, 0.3613, 0.5777]], "relaxed_in": "r²SCAN", "starting_structure": "a calculated one from the Open Quantum Materials Database"}, "ground_state": {"method": "r²SCAN", "program": "our DFT code", "energy_above_hull_meV_per_atom": 6, "magnetic_order": "antiferromagnetic"}, "run_times": {"this_property": ["Our DFT code, r²SCAN single point with Bader charges (24 atoms, 80 k-points, spin-polarised): 3.6 min on 16 vCPUs (AMD EPYC)."]}}